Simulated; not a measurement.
{"formula": "SrPdTeO6", "space_group": "P312", "property": "surface energy and band edges", "of": {"face": "(1 0 -1 1)", "terminations": ["2 O, with Pd at 0.52 Å beneath it as cut", "O, with O at 0.15 Å and Te at 0.58 Å beneath it as cut"]}, "method": {"name": "r²SCAN on a slab", "program": "dft"}, "notes": ["The cut breaks 5.5 Sr–O (2.52 Å), 2.7 Pd–O (2.00 Å) and 2.7 Te–O (1.94 Å) bonds per nm², for the two new faces together.", "The slab's two sides differ, so its energy and stress are their means, and any pair of numbers is in the order of the terminations.", "The slab is bare and stoichiometric. A learned potential (PET-OMat) chose its cut.", "The values leave out spin–orbit coupling.", "The remaining notes are on the crystal's structure and ground state.", "In our tests on compounds of Rh, Ir, Pd, Pt or Au with oxygen or a halogen, the gap in r²SCAN was typically 30 to 50% narrower than HSE06's, which may itself be too wide."], "caution": "Some of these results are doubtful; see the notes after them.", "structure": {"cell": {"a": 5.193, "c": 5.425}, "sites": [["Sr", "1a", 0, 0, 0], ["Pd", "1d", "1/3", "2/3", 0.5], ["Te", "1f", "2/3", "1/3", 0.5], ["O", "6l", 0.3756, 0.0094, 0.7004]], "relaxed_in": "r²SCAN", "starting_structure": "a calculated one, made by putting other elements into a structure from the Materials Project or the Crystallography Open Database and relaxing it with the learned potential PET-OMat", "slab": {"atoms": 45, "thickness_A": 17.3, "surface_cell": {"a": 5.19, "b": 7.51, "gamma": 69.8}}}, "values": {"mean_surface_energy_J_per_m2": null, "ionisation_energy_eV": null, "electron_affinity_eV": null}, "ground_state": {"method": "r²SCAN", "program": "dft", "energy_above_hull_meV_per_atom": 0, "magnetic_order": "none"}, "notes_on_the_results": {"notes": ["As cut, the slab has an electric field inside, from a polar cut or from charge that passes between its sides, and it wasn't relaxed. Another termination of this face needn't have one. Such a field tilts a slab's levels, and makes its energy depend on its thickness. So its figures are unreliable, and none is given as a value."], "on_the_method": {"known_error": "None applies, since it gives no value."}}, "run_times": {"this_property": ["The learned potential PET-OMat, first guess at the structure, which DFT may not use (9 atoms): 6 s on 4 vCPUs (AMD EPYC).", "The learned potential PET-OMat, screening and relaxations of candidate slabs, 5 runs (at most 128 atoms): from 97 s (1 face) to 8.5 min (13 faces) on 16 vCPUs (AMD EPYC), summing to 18 min.", "r²SCAN single point, 19 runs: from 14 s (54 atoms, 6 k-points, cell with vacuum) to 6.1 min (90 atoms, 48 k-points, cell with vacuum) on 16 vCPUs, summing to 23 min.", "r²SCAN single point, 6 runs: from 10 s (9 atoms, 84 k-points) to 66 s (36 atoms, 6 k-points, cell with vacuum) on 4 vCPUs, summing to 3.1 min.", "r²SCAN single point, 5 runs: from 15 s (9 atoms, 288 k-points) to 2.8 min (9 atoms, 1,672 k-points) on 4 vCPUs, summing to 6.7 min.", "r²SCAN relaxation in a fixed cell, 2 runs (54 atoms, cell with vacuum): 25 s (8 k-points, 6 steps) and 62 s (6 k-points, 9 steps) on 16 vCPUs (AMD EPYC).", "r²SCAN relaxation in a fixed cell, 8 runs (cell with vacuum): from 24 s (36 atoms, 6 k-points, 8 steps) to 85 s (81 atoms, 9 k-points, 9 steps) on 16 vCPUs, summing to 6.9 min.", "r²SCAN single point with band energies, 5 runs (cell with vacuum): from 58 s (54 atoms, 24 k-points, bands at 22 k-points) to 1.8 min (81 atoms, 16 k-points, bands at 16 k-points) on 16 vCPUs (AMD EPYC), summing to 7.4 min.", "r²SCAN single point with band energies, 2 runs (9 atoms, bands at 1 k-point): 5 s (81 k-points) and 5 s (4×4×4 k-mesh) on 4 vCPUs (AMD EPYC).", "HSE06 single point with band energies (9 atoms, 81 k-points, bands at 3 k-points): 24 s on 16 vCPUs (Intel Xeon).", "HSE06 single point, 5 runs (6 k-points, cell with vacuum): from 64 s (36 atoms) to 2.4 min (54 atoms) on 16 vCPUs, summing to 8.3 min.", "Together these used 18 vCPU-hours.", "These runs were for 8 cuts of its faces together."]}}